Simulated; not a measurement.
{"formula": "EuPd2In7", "space_group": "I4/mmm", "property": "Mössbauer parameters", "of": {"nucleus": "151Eu"}, "method": {"name": "r²SCAN", "program": "dft", "known_error": "In our tests its isomer shifts missed 26 measured ones by 1.3 mm/s on average, of a range of 14."}, "notes": ["The parameters are for atoms at rest. Velocities are for the γ ray of 21.54 keV. The coupling is eQVzz, for the ground level's tabulated quadrupole moment Q of +903 mb (Stone, IAEA, INDC(NDS)-0833, 2021).", "The isomer shift is against EuF₃, from the density at the nucleus by a straight line that is fitted to the measured shifts of 26 sites. It spreads the shifts of Eu(II) about half as widely again as they are measured. For Eu(III) it has held only in oxides and a fluoride. Beside Cl and Br, r²SCAN left that ion partly divalent, and its shift 4 mm/s too low. We haven't compared this nucleus's calculated couplings with measured ones.", "Spin–orbit coupling is left out, which can move the gradients at and beside Eu and In. In our tests it moved some heavy elements' by next to nothing, and Bi's in Bi₂Se₃ by over half.", "The gradients are those of the magnetic state, whose order, uneven filling of the orbitals or slight distortion can give a site a gradient or an asymmetry that the structure's symmetry forbids.", "In a metal, Eu that is really trivalent or of intermediate valence can come out too nearly divalent, with a shift that is several mm/s too low.", "The remaining notes are on the crystal's structure and ground state.", "r²SCAN puts Eu's filled 4f levels too high, which narrows the gap of a compound of divalent Eu or closes it, and its volume can be 5% too small.", "r²SCAN can choose the wrong magnetic order in a metal."], "values": {"sites": {"Eu": {"isomer_shift_mm_per_s": -8.8, "quadrupole_coupling_mm_per_s": 2.5, "Vzz_1e21_V_per_m2": 1.99, "asymmetry": 0.02, "Vzz_axis": "along c"}}}, "structure": {"cell": {"a": 4.632, "c": 21.783}, "sites": [["Eu", "2a", 0, 0, 0], ["Pd", "4e", 0, 0, 0.1742], ["In", "2b", 0, 0, 0.5], ["In", "4d", 0, 0.5, 0.25], ["In", "8g", 0, 0.5, 0.1073]], "relaxed_in": "r²SCAN", "starting_structure": "a calculated one, made by putting other elements into a structure from the Materials Project or the Crystallography Open Database and relaxing it with the learned potential PET-OMat"}, "ground_state": {"method": "r²SCAN", "program": "dft", "energy_above_hull_meV_per_atom": 7, "magnetic_order": "antiferromagnetic"}, "notes_on_the_results": {"notes": ["No hyperfine field is given, since in our tests at Eu and Gd its contact part was 3 to 8 times the whole measured field."]}, "run_times": {"this_property": ["r²SCAN single point with electric field gradients, 2 runs (20 atoms, spin-polarised): 71 s (216 k-points) and 2.2 min (400 k-points) on 16 vCPUs (Intel Xeon)."]}}